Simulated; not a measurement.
{"material": "P-6m2 NbN(10-10) on P2₁/m Pt₆Si₅(001)", "family": "joints between two conductors", "design": {"substrate": "Pt6Si5", "film": "NbN P-6m2", "fit": 1}, "method": "One abrupt interface between two stoichiometric slabs in vacuum, at 0 K, with the film strained to the substrate. Indices are on the axes of each space group's standard setting. Each crystal was relaxed beforehand in r²SCAN+rVV10 in VASP. The learned potential PET-MAD ranked its faces and endings, and with D3 chose the arrangement, and but for magnetic metals and some other magnets set the film's thinning and inner displacements and each slab's far face, which DFT holds as they are. r²SCAN+rVV10 in our DFT code (PAW, 480 eV, dipole correction) relaxed up to 6 Å on each side of the interface, and the same atoms of each slab alone, for up to three pairs of endings. The values are those of the pair with the highest work of separation less the cost of its two cuts, which is the potential's less what the bare slabs gain in DFT.", "check_against_measurements": {"summary": "The works were compared with published values for 30 pairs. The 6 pairs of solid elements, whose values rest on estimated surface energies, were 0.27 J/m² off (root mean square), but the 24 of a metal on a carbide, nitride or boride, mostly measured as liquid drops and then raised by 28% (the median by which the solid metals' calculated surface energies exceed their liquids' measured surface tensions), were 1.3 J/m² too high on average, and their differences hardly beat predicting none (1.15 against 1.26 J/m²). The work functions of 41 faces, nearly all of elements, were 0.31 eV off, and 0.11 eV too low on average. Works between other compounds, and the distance, are unchecked. About a fifth of the library was added after this comparison: most of its magnets, ordered alloys and semimetals, every crystal of over 24 atoms, and those with Pr, Nd or a noble gas.", "properties": {"work of separation": {"bar": "missed, with an error in a change of 1.18 J/m², against a bar of 0.45 and 1.44 for predicting no change", "least_change_taken_as_resolved": "1.45 J/m²"}, "contact potential": {"bar": "missed, with an error in a change of 0.41 eV, against a bar of 0.30 and 0.82 for predicting no change", "least_change_taken_as_resolved": "0.45 eV"}}}, "warnings": ["Nothing tests how far the two crystals would react in time, or whether this interface could be grown. Other faces, endings or oxygen contents can give very different values."], "substrate": {"formula": "Pt6Si5", "space_group": "P2_1/m", "lattice_lengths_A": [6.174, 3.518, 15.455], "face": "(001)", "cells_in_the_ending": 1, "outer_planes_before_relaxing": "Pt, PtSi at 0.4 Å, Si at 1.7 Å, PtSi at 2.6 Å", "on_the_relaxed_bare_face": "each element's outermost atom lies at a depth of 0.0 Å for Pt and 0.0 Å for Si", "bare_work_function_eV": 5.15}, "film": {"formula": "NbN", "space_group": "P-6m2", "lattice_lengths_A": [2.948, 2.948, 2.873], "face": "(10-10)", "cells_in_the_ending": 1, "outer_planes_before_relaxing": "N, Nb at 0.9 Å, N at 2.6 Å", "on_the_relaxed_bare_face": "each element's outermost atom lies at a depth of 0.0 Å for N and 0.6 Å for Nb", "note": "The lattice lengths are the unstrained crystal's, and the bare levels the strained film's.", "bare_work_function_eV": 5.38}, "fit": "10 cells of NbN(10-10) on 4 of Pt₆Si₅(001), with [1-210] along [100], in 86.9 Å² and 188 atoms; the film is strained by +4.7% and −2.0% in the plane and −0.9% along its normal", "values": {"work_of_separation_J_per_m2": 2.24, "shortest_distance_across_A": 1.79, "contact_potential_eV": 0.23}, "standard_errors": {}, "definitions": {"work_of_separation_J_per_m2": "The energy to part the interface into two relaxed slabs, with the film still strained.", "shortest_distance_across_A": "The shortest distance between an atom of the substrate and one of the film.", "contact_potential_eV": "The film's work function less the substrate's, on the bare faces that join."}, "search": ["the learned potential PET-MAD, with D3's dispersion, relaxed 30 placings of 3 pairs of endings, and has a work of separation of 2.48 J/m² for this one", "Pt₆Si₅ ends, before relaxing and in one cell of its face, in Pt, PtSi at 0.4 Å, Si at 1.7 Å, PtSi at 2.6 Å", "NbN ends, before relaxing and in one cell of its face, in N, Nb at 0.9 Å, N at 2.6 Å"], "other_endings": ["in the same DFT with Pt₆Si₅ ending in Si, PtSi at 0.8 Å, Pt₂ at 2.5 Å, which ranks 0.10 J/m² behind: contact potential +0.22 eV and work of separation 2.28 J/m², with a bare work function of 5.16 eV for Pt₆Si₅ and N–Si nearest across (its joined cell's furthest atom, of Si, moved 0.80 Å)", "in the same DFT with Pt₆Si₅ ending in PtSi, Pt at 0.4 Å, Pt at 2.0 Å, PtSi at 2.3 Å, which ranks 0.21 J/m² behind: contact potential +0.17 eV and work of separation 2.19 J/m², with a bare work function of 5.21 eV for Pt₆Si₅ and N–Si nearest across (its joined cell's furthest atom, of N, moved 0.38 Å)"], "bonding": "shortest distance across 1.79 Å (N–Si, the film's atom first); contacts within 1.17 times their covalent radii and 0.7 Å of both atoms' shortest: N–Si 4.6 per nm² at 1.79–1.83 Å, N–Pt 5.8 per nm² at 2.12–2.24 Å, Nb–Pt 3.5 per nm² at 3.07–3.15 Å", "structure": {"cell_A": [[0.0, 6.174, 0.0], [-14.072, 0.0, 0.0], [0.0, 0.0, 40.32]], "symbols": "Pt Si Pt Si Pt Si Pt Pt Si Si Pt Pt Si Si Pt Pt Si Pt Si Pt Si Pt Pt Si Pt Si Pt Si Pt Pt Si Si Pt Pt Si Si Pt Pt Si Pt Si Pt Si Pt Pt Si Pt Si Pt Si Pt Pt Si Si Pt Pt Si Si Pt Pt Si Pt Si Pt Si Pt Pt Si Pt Si Pt Si Pt Pt Si Si Pt Pt Si Si Pt Pt Si Pt Si Pt Si Pt Nb N Nb N Nb N Nb N Nb N Nb N Nb N Nb N Nb N Nb N Nb N Nb N Nb N Nb N Nb N Nb N Nb N Nb N Nb N Nb N Nb N Nb N Nb N Nb N Nb N Nb N Nb N Nb N Nb N Nb N Nb N Nb N Nb N Nb N Nb N Nb N Nb N Nb N Nb N Nb N Nb N Nb N Nb N Nb N Nb N Nb N Nb N Nb N Nb N Nb N", "substrate_atoms": 88, "positions_from_the_learned_potential_A": [[-7.91, 4.61, 6.99], [-7.91, 0.79, 7.11], [-9.67, 2.35, 7.15], [-9.67, 4.36, 8.52], [-7.92, 5.98, 9.45], [-9.67, 1.57, 9.36], [-9.68, 4.26, 10.96], [-7.92, 1.98, 11.03], [-7.92, 5.73, 11.88], [-9.67, 2.62, 12.74], [-9.67, 4.96, 13.7], [-7.92, 1.22, 13.75], [-7.92, 3.55, 14.72], [-9.67, 0.45, 15.58], [-9.76, 4.26, 16.47], [-7.92, 2.03, 16.55], [-7.92, 4.37, 18.11], [-9.51, 0.23, 18.11], [-7.92, 1.82, 19.17], [-7.92, 3.91, 20.48], [-10.1, 5.12, 20.79], [-9.94, 1.35, 20.61], [-4.39, 4.61, 6.99], [-4.39, 0.79, 7.11], [-6.15, 2.35, 7.15], [-6.15, 4.36, 8.52], [-4.4, 5.98, 9.45], [-6.16, 1.57, 9.36], [-6.16, 4.26, 10.96], [-4.4, 1.98, 11.03], [-4.4, 5.73, 11.88], [-6.16, 2.62, 12.74], [-6.16, 4.96, 13.7], [-4.4, 1.22, 13.75], [-4.4, 3.55, 14.72], [-6.16, 0.45, 15.58], [-6.08, 4.26, 16.47], [-4.43, 1.85, 16.45], [-4.42, 4.75, 18.13], [-6.33, 0.23, 18.11], [-4.33, 1.52, 18.83], [-4.1, 3.58, 20.1], [-5.74, 5.11, 20.79], [-5.9, 1.35, 20.61], [-0.88, 4.61, 6.99], [-0.87, 0.79, 7.11], [-2.64, 2.35, 7.15], [-2.64, 4.36, 8.52], [-0.88, 5.98, 9.45], [-2.64, 1.57, 9.36], [-2.64, 4.26, 10.96], [-0.88, 1.98, 11.03], [-0.88, 5.73, 11.88], [-2.64, 2.62, 12.74], [-2.64, 4.96, 13.7], [-0.88, 1.22, 13.75], [-0.88, 3.55, 14.72], [-2.64, 0.45, 15.58], [-2.76, 4.2, 16.4], [-0.88, 1.96, 16.43], [-0.88, 4.33, 17.93], [-2.54, 0.17, 17.97], [-0.88, 1.64, 18.82], [-0.89, 3.55, 20.14], [-2.45, 5.1, 20.84], [-2.54, 1.24, 20.55], [-11.43, 4.61, 6.99], [-11.43, 0.79, 7.11], [-13.19, 2.35, 7.15], [-13.19, 4.36, 8.52], [-11.44, 5.98, 9.45], [-13.19, 1.57, 9.36], [-13.19, 4.26, 10.96], [-11.44, 1.98, 11.03], [-11.43, 5.73, 11.88], [-13.19, 2.62, 12.74], [-13.19, 4.96, 13.7], [-11.43, 1.22, 13.75], [-11.43, 3.55, 14.72], [-13.19, 0.45, 15.58], [-13.08, 4.2, 16.4], [-11.41, 1.85, 16.45], [-11.41, 4.75, 18.14], [-13.3, 0.17, 17.97], [-11.51, 1.53, 18.82], [-11.75, 3.58, 20.11], [-13.4, 5.1, 20.84], [-13.3, 1.24, 20.55], [-3.7, 0.33, 33.33], [-5.11, 4.96, 32.57], [-3.7, 4.96, 30.86], [-5.11, 3.42, 30.02], [-3.7, 0.33, 28.32], [-5.11, 4.96, 27.49], [-3.7, 4.95, 25.77], [-5.1, 3.42, 24.95], [-3.74, 3.41, 23.2], [-5.2, 4.98, 22.52], [-3.7, 3.42, 33.33], [-5.11, 1.87, 32.57], [-3.7, 1.87, 30.86], [-5.11, 0.33, 30.02], [-3.7, 3.42, 28.32], [-5.11, 1.87, 27.49], [-3.7, 1.87, 25.77], [-5.11, 0.32, 24.97], [-3.73, 0.37, 23.23], [-5.18, 1.85, 22.56], [-6.51, 0.33, 33.33], [-7.92, 4.96, 32.57], [-6.52, 4.96, 30.86], [-7.92, 3.42, 30.02], [-6.51, 0.33, 28.32], [-7.92, 4.96, 27.49], [-6.51, 4.95, 25.8], [-7.92, 3.42, 24.99], [-6.55, 3.37, 23.26], [-7.92, 4.88, 22.53], [-6.51, 3.42, 33.33], [-7.92, 1.87, 32.57], [-6.52, 1.87, 30.86], [-7.92, 0.33, 30.02], [-6.51, 3.42, 28.32], [-7.92, 1.87, 27.49], [-6.51, 1.86, 25.8], [-7.92, 0.31, 25.01], [-6.55, 0.34, 23.28], [-7.92, 1.85, 22.69], [-9.33, 0.33, 33.33], [-10.74, 4.96, 32.57], [-9.33, 4.96, 30.86], [-10.74, 3.42, 30.02], [-9.33, 0.33, 28.32], [-10.74, 4.96, 27.49], [-9.33, 4.95, 25.8], [-10.74, 3.42, 24.95], [-9.29, 3.37, 23.26], [-10.64, 4.97, 22.52], [-9.33, 3.42, 33.33], [-10.74, 1.87, 32.57], [-9.33, 1.87, 30.86], [-10.74, 0.33, 30.02], [-9.33, 3.42, 28.32], [-10.74, 1.87, 27.49], [-9.33, 1.86, 25.8], [-10.73, 0.32, 24.97], [-9.29, 0.34, 23.28], [-10.66, 1.85, 22.56], [-12.14, 0.33, 33.33], [-13.55, 4.96, 32.57], [-12.14, 4.96, 30.86], [-13.55, 3.42, 30.02], [-12.14, 0.33, 28.32], [-13.55, 4.96, 27.49], [-12.14, 4.95, 25.77], [-13.54, 3.42, 24.92], [-12.1, 3.41, 23.2], [-13.51, 4.98, 22.59], [-12.14, 3.42, 33.33], [-13.55, 1.87, 32.57], [-12.14, 1.87, 30.86], [-13.55, 0.33, 30.02], [-12.14, 3.42, 28.32], [-13.55, 1.87, 27.49], [-12.14, 1.87, 25.77], [-13.54, 0.34, 24.94], [-12.11, 0.37, 23.24], [-13.51, 1.87, 22.54], [-0.89, 0.33, 33.33], [-2.29, 4.96, 32.57], [-0.89, 4.96, 30.86], [-2.29, 3.42, 30.02], [-0.89, 0.33, 28.32], [-2.29, 4.96, 27.49], [-0.88, 4.96, 25.76], [-2.3, 3.42, 24.92], [-0.88, 3.42, 23.19], [-2.33, 4.98, 22.59], [-0.89, 3.42, 33.33], [-2.29, 1.87, 32.57], [-0.89, 1.87, 30.86], [-2.29, 0.33, 30.02], [-0.89, 3.42, 28.32], [-2.29, 1.87, 27.49], [-0.88, 1.88, 25.76], [-2.3, 0.34, 24.94], [-0.88, 0.38, 23.23], [-2.33, 1.87, 22.54]], "relaxed_positions_A": [[-7.91, 4.61, 6.99], [-7.91, 0.79, 7.11], [-9.67, 2.35, 7.15], [-9.67, 4.36, 8.52], [-7.92, 5.98, 9.45], [-9.67, 1.57, 9.36], [-9.68, 4.26, 10.96], [-7.92, 1.98, 11.03], [-7.92, 5.73, 11.88], [-9.67, 2.62, 12.74], [-9.67, 4.96, 13.7], [-7.92, 1.22, 13.75], [-7.92, 3.55, 14.72], [-9.67, 0.45, 15.58], [-9.75, 4.27, 16.47], [-7.92, 2.01, 16.53], [-7.92, 4.37, 18.12], [-9.49, 0.26, 18.12], [-7.92, 1.85, 19.28], [-7.92, 3.98, 20.53], [-10.12, 5.11, 20.79], [-9.96, 1.33, 20.62], [-4.39, 4.61, 6.99], [-4.39, 0.79, 7.11], [-6.15, 2.35, 7.15], [-6.15, 4.36, 8.52], [-4.4, 5.98, 9.45], [-6.16, 1.57, 9.36], [-6.16, 4.26, 10.96], [-4.4, 1.98, 11.03], [-4.4, 5.73, 11.88], [-6.16, 2.62, 12.74], [-6.16, 4.96, 13.7], [-4.4, 1.22, 13.75], [-4.4, 3.55, 14.72], [-6.16, 0.45, 15.58], [-6.08, 4.27, 16.47], [-4.43, 1.85, 16.44], [-4.43, 4.79, 18.15], [-6.34, 0.26, 18.12], [-4.34, 1.6, 18.81], [-4.08, 3.6, 20.09], [-5.72, 5.11, 20.79], [-5.87, 1.33, 20.62], [-0.88, 4.61, 6.99], [-0.87, 0.79, 7.11], [-2.64, 2.35, 7.15], [-2.64, 4.36, 8.52], [-0.88, 5.98, 9.45], [-2.64, 1.57, 9.36], [-2.64, 4.26, 10.96], [-0.88, 1.98, 11.03], [-0.88, 5.73, 11.88], [-2.64, 2.62, 12.74], [-2.64, 4.96, 13.7], [-0.88, 1.22, 13.75], [-0.88, 3.55, 14.72], [-2.64, 0.45, 15.58], [-2.77, 4.2, 16.42], [-0.88, 1.94, 16.44], [-0.88, 4.33, 17.91], [-2.55, 0.19, 17.98], [-0.88, 1.65, 18.85], [-0.88, 3.57, 20.14], [-2.44, 5.13, 20.84], [-2.58, 1.26, 20.57], [-11.43, 4.61, 6.99], [-11.43, 0.79, 7.11], [-13.19, 2.35, 7.15], [-13.19, 4.36, 8.52], [-11.44, 5.98, 9.45], [-13.19, 1.57, 9.36], [-13.19, 4.26, 10.96], [-11.44, 1.98, 11.03], [-11.43, 5.73, 11.88], [-13.19, 2.62, 12.74], [-13.19, 4.96, 13.7], [-11.43, 1.22, 13.75], [-11.43, 3.55, 14.72], [-13.19, 0.45, 15.58], [-13.06, 4.2, 16.42], [-11.4, 1.85, 16.44], [-11.4, 4.79, 18.15], [-13.28, 0.19, 17.98], [-11.5, 1.6, 18.81], [-11.76, 3.6, 20.09], [-13.4, 5.13, 20.84], [-13.26, 1.26, 20.57], [-3.7, 0.32, 33.32], [-5.11, 4.95, 32.55], [-3.7, 4.96, 30.84], [-5.11, 3.41, 30.0], [-3.7, 0.32, 28.3], [-5.1, 4.96, 27.47], [-3.7, 4.95, 25.77], [-5.1, 3.41, 24.94], [-3.73, 3.41, 23.22], [-5.18, 4.97, 22.54], [-3.7, 3.41, 33.32], [-5.11, 1.87, 32.55], [-3.7, 1.87, 30.84], [-5.11, 0.32, 30.0], [-3.7, 3.41, 28.3], [-5.1, 1.87, 27.47], [-3.7, 1.87, 25.77], [-5.11, 0.32, 24.95], [-3.72, 0.37, 23.24], [-5.17, 1.86, 22.59], [-6.51, 0.32, 33.32], [-7.92, 4.95, 32.55], [-6.51, 4.96, 30.84], [-7.92, 3.41, 30.0], [-6.51, 0.32, 28.3], [-7.92, 4.96, 27.47], [-6.51, 4.95, 25.79], [-7.92, 3.42, 24.98], [-6.54, 3.39, 23.27], [-7.92, 4.89, 22.58], [-6.51, 3.41, 33.32], [-7.92, 1.87, 32.55], [-6.51, 1.87, 30.84], [-7.92, 0.32, 30.0], [-6.51, 3.41, 28.3], [-7.92, 1.87, 27.47], [-6.51, 1.86, 25.79], [-7.92, 0.3, 24.98], [-6.54, 0.35, 23.27], [-7.92, 1.86, 22.74], [-9.33, 0.32, 33.32], [-10.74, 4.95, 32.55], [-9.33, 4.96, 30.84], [-10.74, 3.41, 30.0], [-9.33, 0.32, 28.3], [-10.73, 4.96, 27.47], [-9.33, 4.95, 25.79], [-10.73, 3.41, 24.94], [-9.3, 3.39, 23.27], [-10.66, 4.97, 22.54], [-9.33, 3.41, 33.32], [-10.74, 1.87, 32.55], [-9.33, 1.87, 30.84], [-10.74, 0.32, 30.0], [-9.33, 3.41, 28.3], [-10.73, 1.87, 27.47], [-9.33, 1.86, 25.79], [-10.73, 0.32, 24.95], [-9.3, 0.35, 23.27], [-10.67, 1.86, 22.59], [-12.14, 0.32, 33.32], [-13.55, 4.95, 32.55], [-12.14, 4.96, 30.84], [-13.55, 3.41, 30.0], [-12.14, 0.32, 28.3], [-13.55, 4.96, 27.47], [-12.14, 4.95, 25.77], [-13.54, 3.42, 24.92], [-12.11, 3.41, 23.22], [-13.52, 4.98, 22.62], [-12.14, 3.41, 33.32], [-13.55, 1.87, 32.55], [-12.14, 1.87, 30.84], [-13.55, 0.32, 30.0], [-12.14, 3.41, 28.3], [-13.55, 1.87, 27.47], [-12.14, 1.87, 25.77], [-13.55, 0.34, 24.94], [-12.12, 0.37, 23.24], [-13.51, 1.87, 22.58], [-0.88, 0.32, 33.32], [-2.29, 4.95, 32.55], [-0.88, 4.96, 30.84], [-2.29, 3.41, 30.0], [-0.88, 0.32, 28.3], [-2.29, 4.96, 27.47], [-0.88, 4.96, 25.76], [-2.29, 3.42, 24.92], [-0.88, 3.43, 23.21], [-2.32, 4.98, 22.62], [-0.88, 3.41, 33.32], [-2.29, 1.87, 32.55], [-0.88, 1.87, 30.84], [-2.29, 0.32, 30.0], [-0.88, 3.41, 28.3], [-2.29, 1.87, 27.47], [-0.88, 1.88, 25.77], [-2.29, 0.34, 24.93], [-0.88, 0.38, 23.24], [-2.33, 1.87, 22.58]], "largest_force_eV_per_A": 0.045}, "run_times": ["structure search with the learned potential PET-MAD and D3 (188 atoms): 362 s on 16 vCPUs (AMD EPYC).", "r²SCAN+rVV10 relaxation of a slab in our DFT code, 7 runs (88 to 188 atoms): 115 to 1,065 s each on 16 vCPUs (AMD EPYC, Intel Xeon).", "r²SCAN+rVV10 single point of a slab in our DFT code, 7 runs (88 to 188 atoms): 80 to 391 s each on 16 vCPUs (AMD EPYC, Intel Xeon)."]}